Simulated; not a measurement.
{"formula": "MgNi2H3", "space_group": "Cmce", "property": "Seebeck coefficient against doping and temperature", "of": {"carriers": "holes"}, "method": {"name": "Boltzmann equation at a constant relaxation time, on HSE06's bands with spin–orbit coupling, as our own script fitted them to its levels and r²SCAN's", "program": "The DFT code and BoltzTraP2 26.3.1", "known_error": "In our tests on five undoped semimetals at 300 K, it had the wrong sign in two, and missed the measured coefficients by 8 to 79 μV/K, while it gave another, Fe₂VAl, a false gap of about 1 eV. In later tests with the DFT code on ScAs and WSi₂, whose bands overlap by over 1 eV, it had the right signs, and missed their small coefficients by up to 7 μV/K. Our only test on a doped crystal whose bands overlap by over 0.1 eV in r²SCAN was Cu₃SbSe₄, which is really a semiconductor, and there it missed measured coefficients by up to 370 μV/K."}, "notes": ["Each mass is that of one parabolic band with as many holes and the same conductivity or Seebeck coefficient. Those are of the holes alone, and count the undoped crystal's own among them.", "The values without an axis are for grains of all orientations side by side.", "While one sign of carrier conducts, the coefficient depends on how the relaxation time changes with energy, and not on its length. The second set of values has scattering in proportion to the density of states, which in doped crystals missed measurements by more, nearly always falling short, and sometimes had the wrong sign. Among undoped semimetals it had the measured sign in CoSi, NbP, NbAs, TaAs and ScAs, but on r²SCAN's bands not in Fe₂VAl.", "Doping only moves the Fermi level in the static crystal's bands, which is crude at 10²¹ per cm³. Phonon drag and polarons are left out, and whether the crystal can be so doped or so heated isn't calculated."], "caution": "Some of these results are doubtful; see the notes after them.", "structure": {"cell": {"a": 4.461, "b": 8.764, "c": 4.643}, "sites": [["Mg", "4a", 0, 0, 0], ["Ni", "8f", 0, 0.1847, 0.4483], ["H", "4b", 0.5, 0, 0], ["H", "8e", 0.25, 0.2878, 0.25]], "relaxed_in": "r²SCAN", "starting_structure": "a calculated one from the Open Quantum Materials Database"}, "values": {"seebeck_coefficient_microvolt_per_K": null}, "ground_state": {"method": "r²SCAN", "program": "dft", "energy_above_hull_meV_per_atom": 0, "magnetic_order": "none"}, "notes_on_the_results": {"notes": ["The interpolation misses further points by about 23 meV and puts a band edge 56 meV beyond every calculated level, which is more than our check allows. So the figures are only a guide, and aren't counted as this crystal's values.", "The bands are r²SCAN's, corrected by a fit to HSE06's own levels at 78 k-points. Near the edges the fit misses a point that is left out of it by about 12 meV, on average.", "The bands have an overlap of 2.76 eV, against an overlap of 1.90 eV in r²SCAN with spin–orbit coupling. A narrow gap or an overlap can change much with the method, and these results with it. HSE06 was made self-consistent on a thin k-mesh, which can widen a narrow gap by about 0.05 eV.", "Within 0.3 eV of their top, the valence bands have maxima at the zone-boundary point k = (0, 0, 0.5) (one valley). Here k is in the reciprocal axes of the conventional cell. Valleys with a barrier of under 15 meV between them count as one.", "BoltzTraP2 interpolated the bands from 602 k-points that symmetry leaves distinct, and misses further points in and around the overlap by about 23 meV.", "If the real crystal has a gap, even HSE06 may leave it too narrow or closed, since the structure was relaxed without one, which can move the bonds that set it.", "The undoped crystal's own electrons and holes change the coefficient by 10 μV/K or more up to 10¹⁹ per cm³ at 300 K, up to 10²⁰ at 600 K and up to 10²¹ at 900 K, and the second set's often at heavier doping and lower temperature too. Those values hang on the overlap, and on giving electrons and holes the same relaxation time.", "The undoped values hang on the overlap, and the coefficient above all on the assumption that electrons and holes have the same relaxation time. At 300, 600 and 900 K the two sets disagree even in its sign, so the bands alone don't settle it.", "The highest power factor is sought among the dopings of 10¹⁷ to 10²¹ per cm³ that give the coefficient the carriers' own sign, and leave the Fermi level within 0.5 eV of the overlap. At 300, 600 and 900 K its coefficient is under 100 μV/K in size, so the carriers' own conduction of heat would leave a poor thermoelectric."]}, "run_times": {"this_property": ["r²SCAN+SOC single point with band energies, 8 runs (12 atoms, 640 k-points): from 20 s (bands at 14 k-points) to 32 s (bands at 126 k-points) on 16 vCPUs (Intel Xeon), summing to 3.5 min.", "Gaussian-process model of a hybrid's correction to the bands, 5 runs: 1 to 2 s each on 4 vCPUs (AMD EPYC), summing to 7 s.", "HSE06+SOC single point with band energies, 4 runs (12 atoms, 48 k-points, light settings): from 39 s (bands at 15 k-points) to 62 s (bands at 19 k-points) on 16 vCPUs (Intel Xeon), summing to 3.5 min.", "BoltzTraP2, band interpolation and Boltzmann transport (12 atoms, 18 bands, 602 irreducible k-points): 15 s on 4 vCPUs (AMD EPYC).", "BoltzTraP2, band interpolation and search for valleys (12 atoms, 18 bands, 602 irreducible k-points): 7 s on 4 vCPUs (AMD EPYC).", "Together these used 1.9 vCPU-hours."]}}